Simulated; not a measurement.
{"material": "amorphous SiO₂/largely crystalline HfO₂ with an oxide layer of 75% Sc and 25% Ta", "family": "dipole layers between amorphous silica and largely crystalline hafnia", "design": {"dopant": "Ta", "codopant": "Sc", "share": 75}, "added_cations_1e14_per_cm2": {"Sc": 5.44, "Ta": 1.81}, "method": "Learned potentials made this structure. NEP89 quenched the two films, and PET-MAD relaxed them, and then, with every mass set to 25 u, melted the middle of the stack at 5000 K, held it at 3200 K for 4.5 ps, cooled it to 1400 K in 9 ps and then to 100 K, and relaxed it. r²SCAN at 500 eV (PAW, Γ point, dipole correction) then relaxed it for up to 12 steps, towards 0.12 eV/Å. Atoms tagged 0 stayed where the potentials put them, and those tagged 2 moved as one body. The undoped stacks' and crystalline oxides' values were calculated beforehand in the DFT code, with the same PAW files. A threshold shift is the vacuum step of a blank, which is the same stack with a layer of HfO₂, less this stack's.", "check_against_measurements": "This method missed its check: for six elements, differences between mean shifts were 0.32 V off, where 0.25 was allowed and predicting no change gives 0.44. That supports a large change's direction, and not its size. The other quantities are unchecked. Measured with Sc alone, in other stacks: −0.05 V for a whole film of its oxide, with fixed charge taken out (Adachi et al., ECS Transactions 11(4), 157, 2007).", "limits": "There is no silicon channel, gate metal or fixed charge, and the layer was put at the interface by hand. The potentials have no explicit long-range electrostatics. PET-MAD's energies favour large dipoles more than r²SCAN's do, so it probably exaggerates differences between layers. The slab's free faces can set its gap. The melt's height is fixed by an assumed volume for each oxide, which the added thickness mostly repeats.", "note": "This is one small glass. Its step scatters from glass to glass by 0.6 to 1.2 V, depending on the layer, so only the mean of many is a prediction. A state's shares are as the DFT code divides it among the atoms, and another division would give other shares.", "zero_of_the_shifts": "The blank only adds HfO₂ to HfO₂, which should shift nothing, yet its vacuum step lies 0.26 ± 0.05 V from that of the stack with no layer, for an unknown cause. So the zero of these shifts is unsure by about that much, and those from the blank were mostly more negative than the measured ones. This layer's mean shift is negative from the blank and positive from the stack with no layer, so the calculation doesn't show which way it moves a threshold.", "threshold_shift_of_all_cells_V": {"mean": -0.131, "standard_error": 0.081, "cells": 126, "mean_from_the_stack_with_no_layer": 0.129}, "r2SCAN": {"vacuum_step_hafnia_less_silica_eV": -1.905, "slab_gap_eV": 4.083, "highest_filled_state_shares": {"O": 0.95, "Si": 0.01, "Hf": 0.01, "Sc": 0.03, "Ta": 0.01}, "lowest_empty_state_shares": {"O": 0.42, "Si": 0.0, "Hf": 0.5, "Sc": 0.03, "Ta": 0.05}, "threshold_shift_V": -0.022, "largest_force_left_eV_per_angstrom": 0.087, "dopants": {"Sc": {"effective_coordination_number": 5.33, "oxygen_bond_angstrom": 2.114, "share_of_its_oxygens_on_Si": 0.33, "share_of_its_oxygens_on_Hf": 0.5}, "Ta": {"effective_coordination_number": 4.3, "oxygen_bond_angstrom": 1.899, "share_of_its_oxygens_on_Si": 0.25, "share_of_its_oxygens_on_Hf": 0.25}}, "Si_O_Si_bridges": 43, "oxygens_on_one_Si": 10, "O_O_bonds": 0}, "structure_from_the_learned_potentials": {"cell_angstrom": [10.5, 10.5, 29.0], "elements": "O O O O Si O O Si Si Si O O Si O O O O Si Si O O O O O Si Si O Si O O O O O Si Si Si O Si Si Si Si O O O O O O Si O O O O O O O O O O Si Si Si O O Si O O Si O O O Si O O O O O Hf O O Hf O O O O Hf O O O O O O O Hf O Hf O Hf O O Hf O O Hf Hf Hf Hf O Hf Hf O O Hf O O Hf O O O O O O Hf Hf O Hf O O O O O Hf Hf Hf O O Hf O Hf O O Hf O O O O O O Sc Sc O Sc Sc O Ta O O O O O O O O Sc Sc O Ta", "tags": "1011010000011000100100010110010101111111100011011001010111101110100100012111122221221221111122111222111211122112121221212111211212122222122112221111111111111111111111", "positions_angstrom": [[3.294, 6.713, 9.663], [8.428, 9.501, 7.45], [1.434, 2.712, 9.438], [4.973, 7.245, 11.812], [6.46, 1.243, 5.974], [8.169, 6.137, 11.142], [7.334, 5.438, 5.691], [0.918, 10.482, 6.488], [5.293, 10.36, 8.219], [8.407, 6.592, 6.149], [3.147, 2.494, 6.057], [4.268, 6.333, 14.28], [8.7, 7.664, 10.745], [2.041, 4.934, 6.027], [6.105, 4.55, 7.941], [6.341, 0.931, 7.566], [5.001, 0.084, 9.816], [0.314, 2.493, 8.301], [7.405, 8.448, 8.146], [9.656, 0.799, 16.114], [0.814, 1.424, 7.211], [8.409, 8.034, 5.319], [5.873, 8.886, 7.757], [5.112, 5.087, 10.252], [0.693, 5.272, 6.895], [4.538, 1.464, 10.58], [5.516, 1.702, 11.848], [3.574, 0.929, 6.102], [9.287, 2.164, 8.694], [4.936, 2.624, 9.538], [3.861, 0.274, 7.578], [2.975, 1.574, 11.122], [2.281, 0.068, 5.59], [0.235, 9.038, 9.136], [5.369, 7.067, 13.381], [1.565, 5.255, 12.005], [8.828, 4.968, 13.657], [1.674, 6.82, 9.526], [9.37, 1.26, 10.156], [7.767, 5.278, 12.462], [0.41, 0.773, 15.096], [7.872, 6.982, 7.641], [10.147, 10.115, 5.54], [5.003, 0.852, 5.304], [9.333, 8.178, 12.152], [1.548, 8.423, 9.877], [0.218, 3.897, 7.56], [7.031, 2.243, 12.05], [0.384, 2.1, 14.196], [9.927, 5.966, 6.124], [1.153, 6.205, 8.123], [7.487, 8.405, 9.815], [7.592, 0.254, 5.314], [4.144, 8.203, 16.303], [3.555, 4.084, 8.068], [8.0, 1.451, 10.992], [5.693, 8.536, 14.035], [7.198, 3.849, 11.9], [1.521, 2.341, 11.009], [6.264, 4.364, 6.309], [4.146, 6.184, 10.919], [9.878, 10.293, 9.689], [0.973, 5.873, 10.644], [4.898, 4.13, 8.981], [0.079, 1.616, 11.218], [6.743, 2.852, 5.859], [3.355, 4.049, 6.442], [1.393, 3.621, 12.022], [0.94, 9.397, 7.692], [4.732, 4.597, 5.754], [8.635, 9.6, 5.841], [9.781, 7.737, 9.459], [4.54, 9.466, 21.881], [6.525, 0.275, 15.902], [1.882, 4.337, 15.231], [5.869, 7.76, 19.828], [9.518, 3.995, 18.117], [7.309, 0.72, 23.64], [2.011, 9.465, 21.674], [0.769, 2.467, 23.263], [7.309, 7.722, 23.652], [0.621, 0.611, 19.657], [7.309, 4.215, 23.646], [4.866, 4.221, 23.689], [4.421, 0.696, 18.542], [4.866, 7.715, 23.691], [4.544, 2.469, 21.875], [8.365, 7.706, 19.981], [8.418, 0.691, 20.01], [8.46, 4.175, 19.984], [3.148, 4.221, 19.924], [5.873, 0.656, 19.902], [6.014, 2.467, 23.269], [9.788, 9.466, 21.883], [4.528, 4.119, 18.374], [6.947, 7.558, 16.338], [7.05, 2.4, 19.601], [4.867, 0.719, 23.691], [7.26, 5.975, 21.691], [6.013, 9.466, 23.272], [9.685, 4.444, 16.153], [0.533, 7.53, 19.317], [9.643, 0.672, 18.1], [0.764, 5.967, 23.265], [1.7, 2.435, 19.497], [1.564, 9.338, 19.521], [8.356, 9.498, 18.004], [3.426, 7.717, 22.16], [6.008, 5.968, 23.272], [0.356, 2.414, 17.981], [7.297, 1.918, 13.63], [8.673, 7.719, 22.174], [9.402, 7.29, 15.631], [7.259, 9.468, 21.687], [7.082, 5.994, 19.551], [4.543, 5.969, 21.872], [10.121, 4.221, 23.694], [5.584, 2.339, 18.007], [2.062, 7.72, 23.638], [3.082, 2.336, 17.984], [9.789, 5.97, 21.879], [1.787, 6.012, 19.588], [7.11, 9.417, 19.597], [3.014, 9.565, 18.129], [3.429, 4.218, 22.157], [5.57, 9.482, 17.978], [5.998, 4.164, 19.801], [2.016, 2.47, 21.674], [3.098, 7.738, 20.033], [2.062, 4.214, 23.631], [4.396, 7.721, 18.42], [3.431, 0.717, 22.158], [8.677, 4.219, 22.172], [10.122, 0.718, 23.692], [9.792, 2.471, 21.88], [0.768, 9.465, 23.264], [0.632, 4.419, 19.352], [8.679, 0.718, 22.169], [2.062, 0.715, 23.628], [4.026, 4.344, 16.477], [2.974, 5.972, 15.701], [2.013, 5.974, 21.678], [10.12, 7.715, 23.696], [7.264, 2.473, 21.685], [3.162, 5.458, 11.977], [8.31, 2.356, 18.029], [0.809, 5.861, 13.282], [2.882, 2.718, 15.876], [9.419, 7.834, 17.724], [1.925, 0.815, 15.864], [10.431, 7.788, 13.997], [0.068, 4.049, 14.361], [1.635, 7.457, 15.406], [5.9, 8.935, 15.89], [3.142, 0.822, 20.063], [8.428, 5.88, 17.939], [0.55, 9.716, 14.543], [2.828, 6.299, 17.863], [4.615, 2.166, 14.979], [6.963, 3.795, 15.823], [0.45, 9.396, 17.656], [5.446, 5.972, 18.183], [1.949, 9.233, 16.221], [8.095, 5.668, 15.645], [6.717, 6.132, 13.431], [6.411, 2.125, 15.282]]}, "structure_after_r2SCAN": {"cell_angstrom": [10.5, 10.5, 29.0], "elements": "O O O O Si O O Si Si Si O O Si O O O O Si Si O O O O O Si Si O Si O O O O O Si Si Si O Si Si Si Si O O O O O O Si O O O O O O O O O O Si Si Si O O Si O O Si O O O Si O O O O O Hf O O Hf O O O O Hf O O O O O O O Hf O Hf O Hf O O Hf O O Hf Hf Hf Hf O Hf Hf O O Hf O O Hf O O O O O O Hf Hf O Hf O O O O O Hf Hf Hf O O Hf O Hf O O Hf O O O O O O Sc Sc O Sc Sc O Ta O O O O O O O O Sc Sc O Ta", "tags": "1011010000011000100100010110010101111111100011011001010111101110100100012111122221221221111122111222111211122112121221212111211212122222122112221111111111111111111111", "positions_angstrom": [[3.347, 6.762, 9.537], [8.428, 9.501, 7.45], [1.459, 2.665, 9.416], [5.102, 7.307, 11.593], [6.46, 1.243, 5.974], [8.31, 6.005, 10.871], [7.334, 5.438, 5.691], [0.918, 10.482, 6.488], [5.293, 10.36, 8.219], [8.407, 6.592, 6.149], [3.147, 2.494, 6.057], [4.556, 6.278, 14.009], [8.748, 7.584, 10.614], [2.041, 4.934, 6.027], [6.105, 4.55, 7.941], [6.341, 0.931, 7.566], [5.007, 0.073, 9.813], [0.314, 2.493, 8.301], [7.405, 8.448, 8.146], [9.932, 0.634, 15.651], [0.814, 1.424, 7.211], [8.409, 8.034, 5.319], [5.873, 8.886, 7.757], [5.125, 5.087, 10.236], [0.693, 5.272, 6.895], [4.549, 1.445, 10.585], [5.527, 1.654, 11.855], [3.574, 0.929, 6.102], [9.287, 2.164, 8.694], [4.915, 2.629, 9.561], [3.861, 0.274, 7.578], [2.98, 1.525, 11.13], [2.281, 0.068, 5.59], [0.258, 9.052, 9.126], [5.613, 7.057, 13.109], [1.621, 5.28, 11.865], [8.946, 4.75, 13.339], [1.725, 6.861, 9.457], [9.373, 1.254, 10.142], [7.89, 5.145, 12.179], [0.768, 0.588, 14.751], [7.872, 6.982, 7.641], [10.147, 10.115, 5.54], [5.003, 0.852, 5.304], [9.375, 8.059, 12.025], [1.568, 8.44, 9.877], [0.218, 3.897, 7.56], [7.053, 2.177, 12.01], [0.977, 1.988, 13.977], [9.927, 5.966, 6.124], [1.153, 6.205, 8.123], [7.508, 8.378, 9.802], [7.592, 0.254, 5.314], [4.337, 8.133, 15.91], [3.555, 4.084, 8.068], [7.993, 1.344, 10.958], [5.978, 8.527, 13.704], [7.198, 3.762, 11.672], [1.544, 2.306, 10.982], [6.264, 4.364, 6.309], [4.192, 6.252, 10.799], [9.929, 10.301, 9.708], [1.009, 5.89, 10.534], [4.898, 4.13, 8.981], [0.059, 1.673, 11.223], [6.743, 2.852, 5.859], [3.355, 4.049, 6.442], [1.472, 3.65, 11.918], [0.94, 9.397, 7.692], [4.732, 4.597, 5.754], [8.635, 9.6, 5.841], [9.811, 7.746, 9.345], [4.686, 9.266, 21.427], [6.8, 0.135, 15.631], [2.052, 4.265, 14.799], [6.043, 7.566, 19.403], [9.674, 3.793, 17.681], [7.455, 0.52, 23.187], [2.157, 9.264, 21.221], [0.915, 2.266, 22.809], [7.454, 7.522, 23.199], [0.782, 0.428, 19.215], [7.454, 4.015, 23.193], [5.011, 4.02, 23.236], [4.559, 0.516, 18.093], [5.011, 7.514, 23.238], [4.69, 2.268, 21.422], [8.526, 7.524, 19.532], [8.575, 0.513, 19.559], [8.62, 3.935, 19.537], [3.315, 4.043, 19.484], [6.009, 0.517, 19.45], [6.16, 2.267, 22.816], [9.933, 9.266, 21.43], [4.684, 3.929, 17.905], [7.092, 7.38, 16.007], [7.235, 2.196, 19.133], [5.013, 0.519, 23.238], [7.406, 5.775, 21.238], [6.158, 9.266, 22.819], [9.858, 4.29, 15.765], [0.706, 7.321, 18.897], [9.842, 0.46, 17.629], [0.91, 5.767, 22.812], [1.864, 2.256, 19.047], [1.716, 9.148, 19.096], [8.531, 9.323, 17.576], [3.572, 7.516, 21.707], [6.154, 5.767, 22.819], [0.525, 2.228, 17.542], [7.424, 1.943, 13.572], [8.819, 7.518, 21.72], [9.564, 7.158, 15.352], [7.404, 9.268, 21.234], [7.227, 5.797, 19.101], [4.689, 5.769, 21.419], [10.267, 4.02, 23.24], [5.793, 2.126, 17.45], [2.208, 7.52, 23.185], [3.269, 2.187, 17.568], [9.935, 5.77, 21.426], [1.964, 5.811, 19.147], [7.275, 9.243, 19.151], [3.201, 9.354, 17.764], [3.575, 4.018, 21.704], [5.743, 9.312, 17.618], [6.157, 3.932, 19.319], [2.161, 2.269, 21.221], [3.267, 7.525, 19.604], [2.208, 4.014, 23.178], [4.574, 7.539, 18.007], [3.577, 0.517, 21.704], [8.823, 4.019, 21.719], [10.268, 0.518, 23.238], [9.937, 2.27, 21.426], [0.913, 9.264, 22.811], [0.8, 4.235, 18.892], [8.825, 0.518, 21.716], [2.208, 0.515, 23.175], [4.158, 4.152, 16.034], [3.171, 5.826, 15.309], [2.159, 5.773, 21.225], [10.266, 7.515, 23.243], [7.41, 2.272, 21.232], [3.19, 5.595, 11.888], [8.457, 2.142, 17.508], [0.805, 5.826, 13.112], [2.961, 2.545, 15.383], [9.611, 7.637, 17.367], [2.212, 0.575, 15.622], [10.561, 7.701, 13.736], [0.235, 3.909, 14.01], [1.81, 7.283, 15.087], [6.14, 8.837, 15.566], [3.297, 0.641, 19.617], [8.602, 5.689, 17.555], [0.888, 9.577, 14.133], [3.021, 6.115, 17.437], [4.815, 1.953, 14.783], [7.047, 3.838, 15.628], [0.633, 9.208, 17.255], [5.601, 5.781, 17.763], [2.241, 9.022, 15.848], [8.216, 5.541, 15.292], [6.94, 6.102, 13.142], [6.557, 2.068, 15.282]]}, "run_times": ["melt and quench of 2 cells with the learned potential PET-MAD, 64 runs (166 atoms): 2,144 to 5,477 s each on 4 vCPUs (AMD EPYC, Intel Xeon).", "r²SCAN relaxation, 127 runs (166 atoms): 121 to 1,001 s each on 16 vCPUs (AMD EPYC, Intel Xeon).", "HSE06 single point, 4 runs (166 atoms): 422 to 528 s each on 16 vCPUs (AMD EPYC)."]}